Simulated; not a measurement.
{"property": "capture of carriers at a defect's level", "host": "β-Ga₂O₃", "formula": "Ga2O3", "space_group": "C2/m", "defect": "Ca on a site of Ga next to In on a site of Ga", "symbol": "Ca_Ga–In_Ga", "level": "(+1/0)", "lies_on": "site 2 of Ga's 2 kinds (6 O at a mean 2.00 Å in the crystal) and site 2 of Ga's 2 kinds (6 O at a mean 2.00 Å in the crystal)", "series": ["Capture at the levels of Ca_Ga–In_Ga in β-Ga₂O₃", "Capture at the (+1/0) level of Ca_Ga in β-Ga₂O₃, alone and with a neighbouring defect", "Capture at the (+1/0) level of In_Ga in β-Ga₂O₃, alone and with a neighbouring defect"], "method": "Every value is calculated by DFT, and not measured, in our plane-wave PAW DFT code. Each is under its method's name: the screened hybrid HSE06; DD-r²SCAN, which is r²SCAN with a share of 1/ε∞ = 0.265 of unscreened exact exchange; the middle-range hybrid HISS; or plain r²SCAN, whose gap is too narrow. The cell has 170 sites, on r²SCAN's lattice, with one mean-value k-point and smooth cutoffs centred on 510 eV (HSE06 and HISS) and 540 eV (DD-r²SCAN and r²SCAN). Each charge's start came from a search of many sites, shapes and spins in r²SCAN and HSE06, on an earlier build. HSE06 relaxed those starts. To find two states that a downhill path joins, one charge's structure is then given the other charge and relaxed. Each method relaxed both states at those spins, and followed each along the line through the minima, with closed shells kept unpolarised. Lower electronic states were searched for at both minima's structures, and not at the other points. The points take a looser SCF tolerance than the default, which moved a test's energy by under 0.2 meV. Where the carrier leaves its orbital on the defect, the difference of the two curves is extended as a straight line. Levels have Kumagai and Oba's correction (Phys. Rev. B 89, 195205), and count from that method's own band edges. The ions beyond the cell are added, as a second vibration that a point charge displaces, to the relaxation energies, Huang–Rhys factors, light, barriers and cross-sections. Cross-sections follow Alkauskas, Yan and Van de Walle (Phys. Rev. B 90, 075202), on each method's anharmonic curves. All take HSE06's electron–phonon coupling with the bands within 26 meV of the edge, uncorrected for the cell's charge, and a point charge's Sommerfeld factor at HSE06's harmonic mean mass. That analysis is by our own code. There is no spin–orbit coupling, dispersion term, vibrational entropy or narrowing of the gap by vibrations.", "lab_check": {"result": "This kind missed most of the marks that were set before it was compared with measurements. Only its levels passed. The figures are HSE06's, mostly for Si, Ge and GaN, and no gate oxide or silicon nitride was checked.", "levels": "Passed in HSE06 and DD-r²SCAN, and missed in the other two. 55 of 57 were found, and missed by 0.13 eV on average (10% of the gap), and by up to 0.67. DD-r²SCAN's missed by 0.13, HISS's by 0.18 and r²SCAN's by 0.28. Differences within a host missed by 0.14 eV, which is 90% of their mean size, though those over 0.2 eV had the right sign in 93% of pairs. The only three in oxides (Ga₂O₃ and ZnO) were all about 0.4 eV too shallow (34 to 71% of their depth). HSE06's gaps of GaN and AlN are 8% too narrow, and the other hybrids' 5 to 16% too wide. Oxides' gaps may be further off.", "relaxation_energies": "Missed. 20 were too large by 0.17 eV on average (53% of the measured mean), as an offset and not a factor, and the other hybrids' were larger still. In GaN about 0.07 eV of that comes from how the measured ones are defined. Changes within a host were good to 28%, and those over 0.1 eV had the right sign in 96% of pairs. Ten phonon energies were 37% too low, largely as they leave out the ions beyond the cell.", "light": "Missed. All 16 energies were too low, by 0.45 eV on average (17%; DD-r²SCAN's missed by 12% and HISS's by 11%) and by up to 1.3 in ZnO, though changes over 0.2 eV within a host all had the right sign. Ten widths in GaN were within 11% on average, but their order was unreliable.", "cross_sections": "Missed badly. 30 of 44 got a value. The 16 that release under three times their relaxation energy were off by a median factor of 10, and by up to 10⁵. The other 14 were off by a median factor of about 6,000, and by up to 10¹⁰ or more, nearly all too low, as were all 7 at attractive centres.", "barriers": "Missed. The cross-sections' own had a value for only 11, which missed by 0.02 eV on average, or as much as their size. Of the 16 classical barriers on the curves, 8 were under 0.1 eV, and the rest were 0.12 to 2.3 eV. So a high barrier or a small cross-section here doesn't show that the real capture is slow."}, "known_error": "A random sample, of 69 levels of 25 defects, was repeated in HSE06 in a cell about twice as large, at one k-point. In gaps over 2 eV the levels moved by 0.3% of the gap on average, the relaxation energies by 1.5% of their mean and the barriers by 5% of theirs. In narrower gaps those were 1.3%, 7% and 27%, the last mostly in a few cases. Cross-sections typically moved under twofold, but at worst by over 10⁵ (in Ge). By the later, fuller set of those repeats, about one in nine distances between the minima, and one in seven Huang–Rhys factors, moved by 10% or more. Searching 26 crossings in all coordinates changed their barriers by about 20% of their mean, and lowered 5 by over 0.1 eV. In a small cell, VASP's HSE06 repeated 172 sums of the two relaxation energies to 0.3% of their mean in the wider gaps, and to 0.5% in the narrower. In one more it ended in another electronic state, and was 55% higher. A barrier that rests on an extended curve is rough. Searching 61 defects again, with three times the random moves, found a lower state at 7 of their 183 stable charges (4%).", "definitions": "Q is the mass-weighted distance along the straight line from the higher charge's minimum (x = 0) to the lower's (x = 1). A charge's relaxation energy is its energy at the other's structure above its own minimum. Its phonon energy is from the cell's curvature along Q about that minimum, and its Huang–Rhys factor counts the phonons in its relaxation. A barrier on the curves is the least classical energy at which the two states meet, with the carrier at its band's edge. Tunnelling or a crossing off the line can make a real activation energy far lower, and a repulsive centre's field adds to it. Marcus's is (released − λ)²/4λ, for the mean relaxation energy λ, where the two are within twofold. A capture is inverted if it releases more than the final charge's relaxation energy. Light's energies are vertical ones, between the level and that band's edge. They're given where they lie in the gap and both charges keep the carrier on the defect, and don't show that it glows. A width is at half height, for a Gaussian. It takes one vibration along the line for all those in the cell, and so is narrower than they would give wherever soft and stiff ones both take part. A cross-section is for direct capture by many phonons alone, into one final structure, and is the coefficient over √(3kT/m), with the density-of-states mass. It leaves out capture through excited or hydrogen-like states, other vibrations, Auger capture and light, so a real one can be far larger. The carrier is taken to be in its band, though many oxides trap holes by themselves. A host's atom between the sites, with an empty site beside it, has sometimes just swung aside by about 1 Å, with its bonds whole. A small v is a vacancy.", "notes_with_values_in_HSE06_unless_they_name_another_method": ["In this host HSE06 traps a hole with no defect, about 0.24 eV from its band's edge. So a defect binds one only by as much as its level is deeper than that.", "Some of these results are doubtful; see the notes after them."], "band_gap_eV": {"HSE06": 4.21, "DD-r²SCAN": 5.54, "HISS": 5.39, "r²SCAN": 3.02}, "level_above_valence_band_eV": {"HSE06": 0.47, "DD-r²SCAN": 1.26, "HISS": 1.09}, "distance_between_the_minima_u½Å": {"HSE06": 2.83, "DD-r²SCAN": 2.97, "HISS": 3.02}, "longest_move_of_an_atom_Å": {"HSE06": 0.23, "DD-r²SCAN": 0.24, "HISS": 0.24}, "part_of_each_relaxation_energy_from_ions_beyond_the_cell_eV": 0.3, "states": [{"charge": 1, "net_spin_μB": 2, "structure_in_HSE06": "One Ca lies on a 6-fold site of Ga, with 6 O at 2.13 to 2.32 Å. One In lies on a 6-fold site of Ga, with 6 O at 2.07 to 2.22 Å. Those two atoms are 3.20 Å apart.", "relaxation_is_a_rough_one_from_an_extended_curve_in": "HSE06", "relaxation_energy_eV": {"HSE06": 0.95, "DD-r²SCAN": 1.24, "HISS": 1.35}, "phonon_energy_meV": {"HSE06": 28, "DD-r²SCAN": 30, "HISS": 30}, "Huang_Rhys_factor": {"HSE06": 27.0, "DD-r²SCAN": 35.0, "HISS": 38.0}}, {"charge": 0, "net_spin_μB": 1, "structure_in_HSE06": "One Ca lies on a 6-fold site of Ga, with 6 O at 2.14 to 2.32 Å. One In lies on a 6-fold site of Ga, with 6 O at 2.08 to 2.21 Å. Those two atoms are 3.20 Å apart.", "relaxation_energy_eV": {"HSE06": 1.26, "DD-r²SCAN": 1.47, "HISS": 1.53}, "phonon_energy_meV": {"HSE06": 35, "DD-r²SCAN": 36, "HISS": 36}, "Huang_Rhys_factor": {"HSE06": 31.0, "DD-r²SCAN": 37.0, "HISS": 38.0}}], "electron_capture": {"reaction": "Ca_Ga–In_Ga(+1) + e⁻ → Ca_Ga–In_Ga(0)", "centre": "attractive", "energy_released_eV": {"HSE06": 3.73, "DD-r²SCAN": 4.29, "HISS": 4.3}, "barrier_rests_on_an_extended_curve_in": "HSE06, DD-r²SCAN and HISS", "Marcus's_barrier_eV": {"HSE06": 1.57, "DD-r²SCAN": 1.59, "HISS": 1.43}, "emitted_light_eV": {"HSE06": 2.48, "DD-r²SCAN": 2.82, "HISS": 2.78}, "its_width_at_0_K_eV": {"DD-r²SCAN": 0.59, "HISS": 0.59}, "absorbed_light_that_frees_the_carrier_eV": {"DD-r²SCAN": 5.52}, "doubts_on_the_cross_section": "The coupling along the line is very weak, as it is where symmetry forbids it, so other vibrations, or a band just past the edge, may carry the capture. The coupling was taken at a minimum beyond the stretch over which the curves follow one orbital, so it may be another orbital's. The coupling is that of one of several orbitals of nearly the same energy, so the carrier's own may differ. An attractive centre often captures much faster through its hydrogen-like states.", "direct_multiphonon_cross_section_at_300_K_cm²": {"HSE06": "under 1e-24", "DD-r²SCAN": "under 1e-24", "HISS": "under 1e-24"}, "in_HSE06": {"coupling_eV_per_u½Å": 0.0025, "coupling_taken_at": "Ca_Ga–In_Ga(+1)", "Sommerfeld_factor_at_300_K": 7.7}}, "hole_capture": {"reaction": "Ca_Ga–In_Ga(0) + h⁺ → Ca_Ga–In_Ga(+1)", "centre": "neutral", "energy_released_eV": {"HSE06": 0.47, "DD-r²SCAN": 1.26, "HISS": 1.09}, "barrier_rests_on_an_extended_curve_in": "HSE06", "barrier_on_the_curves_eV": {"HSE06": 0.08, "DD-r²SCAN": 0.0, "HISS": 0.02}, "Marcus's_barrier_eV": {"HSE06": 0.09, "DD-r²SCAN": 0.0, "HISS": 0.02}, "absorbed_light_that_frees_the_carrier_eV": {"HSE06": 1.73, "DD-r²SCAN": 2.73, "HISS": 2.61}, "doubts_on_the_cross_section": "The coupling was taken at a minimum beyond the stretch over which the curves follow one orbital, so it may be another orbital's. The coupling is that of one of several orbitals of nearly the same energy, so the carrier's own may differ. A value over 1.1e-14 cm² passes what s-wave scattering allows at 300 K, so it only shows that the capture is very fast.", "direct_multiphonon_cross_section_at_300_K_cm²": {"HSE06": 1.6e-15, "DD-r²SCAN": 2.9e-14, "HISS": 1.5e-14}, "its_range_among_the_hybrids_in_decades": 1.3, "in_HSE06": {"coupling_eV_per_u½Å": 0.026, "coupling_taken_at": "Ca_Ga–In_Ga(+1)", "Sommerfeld_factor_at_300_K": 1.0, "coefficient_at_300_K_cm³_per_s": 9.4e-09, "cross_section_cm²": {"150 K": 1e-15, "450 K": 2.1e-15}, "its_activation_energy_near_300_K_eV": 0.02}}, "agreement_between_methods": {"the_level_lies": {"in the gap's lower half": "HSE06, DD-r²SCAN and HISS"}, "the_lower_barrier_on_the_curves_is": {"the hole's": "HSE06, DD-r²SCAN and HISS"}, "the_electron's_capture_is": {"inverted": "HSE06, DD-r²SCAN and HISS"}, "the_hole's_capture_is": {"not inverted": "HSE06 and HISS", "inverted": "DD-r²SCAN"}, "range_of_λ_among_the_hybrids_as_percent_of_its_mean": 26}, "atoms_in_HSE06": {"orbital_that_takes_the_carrier": "By Löwdin's projections at x = 0.5 and one k-point, which can make like atoms differ, it has 68% on O10 (mostly p) and 9% on O12 (mostly p), and 4% on the half of the atoms that is furthest from the defect.", "bonds_and_near_distances_that_change_most_Å_from_+1_to_0": ["Ga2–O10 2.083 → 1.894", "O10–Ca1 2.318 → 2.190", "O11–Ga2 1.963 → 2.086", "Ga3–O10 1.907 → 1.795", "Ga1–O7 2.094 → 2.035", "O8–Ca1 2.267 → 2.322"], "columns": "atom | place at x = 0, in Å from the defect's middle | move to x = 1, in Å | moments at x = 0 and 1, in μB | Bader charges likewise", "nearest_atoms": ["Ca1 | -0.90 -0.77 -1.08 | 0.01 0.04 -0.04 | 0.02 0.01 | 1.59 1.58", "In1 | 0.90 0.77 1.08 | -0.02 0.00 -0.01 | 0.00 0.00 | 2.01 2.01", "O1 | 2.94 0.76 1.44 | -0.01 0.00 0.01 | 0.00 0.00 | -1.33 -1.34", "O2 | 0.51 2.45 2.26 | -0.01 0.00 0.01 | 0.00 0.00 | -1.33 -1.33", "O3 | 0.46 -0.90 2.27 | 0.00 0.00 0.01 | 0.00 0.00 | -1.33 -1.33", "O4 | -2.99 -0.74 -1.49 | -0.02 -0.01 0.03 | 0.01 0.01 | -1.36 -1.36", "O5 | -1.11 0.98 0.35 | 0.00 -0.01 0.03 | 0.01 0.00 | -1.35 -1.36", "O6 | 1.20 -0.87 -0.33 | 0.00 -0.02 0.02 | 0.01 0.01 | -1.37 -1.36", "O7 | 1.02 2.40 -0.42 | 0.02 0.03 0.03 | 0.01 0.00 | -1.34 -1.34", "O8 | -0.99 -2.48 0.41 | 0.00 0.00 0.00 | 0.00 0.00 | -1.36 -1.36", "O9 | -0.47 -2.60 -2.42 | 0.00 -0.01 0.00 | 0.79 0.80 | -0.82 -0.82", "O10 | -0.47 1.07 -2.42 | 0.08 -0.04 0.10 | 0.80 0.00 | -0.81 -1.37", "Ga1 | 0.90 3.88 1.05 | -0.02 -0.01 -0.02 | 0.00 0.00 | 2.05 2.06", "Ga2 | -0.92 2.47 -0.94 | 0.03 -0.10 -0.13 | 0.01 0.00 | 2.05 2.05", "Ga3 | -1.03 0.81 -4.22 | 0.07 0.02 0.21 | 0.01 0.00 | 1.98 1.97", "O11 | -1.05 3.91 0.40 | 0.01 -0.02 -0.04 | 0.00 0.00 | -1.35 -1.35", "O12 | 1.88 2.25 -3.42 | 0.09 0.04 -0.03 | 0.05 0.00 | -1.31 -1.34"]}, "curves_in_HSE06": {"columns": "x | Q in u½Å | the cell's energy in eV above its own minimum, of Ca_Ga–In_Ga(+1) | of Ca_Ga–In_Ga(0). Brackets mark a point that the curve leaves out, as one charge's electrons are changing their state there or before it, and a dash one that wasn't obtained.", "points": ["-1.85 | -5.22 | 2.601 | –", "-1.35 | -3.82 | 1.397 | –", "-0.88 | -2.49 | 0.597 | –", "0.00 | 0.00 | 0.000 | (0.958)", "0.25 | 0.71 | 0.048 | 0.596", "0.50 | 1.41 | 0.185 | 0.273", "0.75 | 2.12 | 0.384 | 0.070", "1.00 | 2.83 | (0.542) | 0.000", "1.36 | 3.83 | (0.725) | 0.153", "1.70 | 4.80 | – | 0.615", "2.04 | 5.76 | – | 1.416", "2.38 | 6.74 | – | 2.617"]}, "host_crystal": {"primitive_cell_Å": ["0.0000 3.0398 0.0000", "-1.3888 0.0000 5.6410", "6.1283 -1.5199 0.0022"], "supercell_matrix": [[-2, -2, -1], [-4, 1, 0], [1, -1, -2]], "nearest_image_Å": 12.6, "means_over_directions_in_r²SCAN": {"optical_permittivity": 3.78, "static_permittivity": 11.0, "mean_longitudinal_optical_phonon_meV": 80}, "masses_of_one_band_and_valley_in_HSE06": {"electron": {"density_of_states": 0.27, "harmonic_mean": 0.27}, "hole": {"density_of_states": 3.7, "harmonic_mean": 3.6}}}, "notes_on_the_results": {"notes_with_values_in_HSE06_unless_they_name_another_method": ["In HSE06 the carrier changes its orbital on the defect between the minima. The curves keep to one orbital, so barriers beyond that change are less sure.", "In r²SCAN a carrier spread over the cell on relaxing, so there are no values."]}, "run_times": ["HSE06 relaxation and search for lower electronic states in our DFT code, 3 runs (170 atoms): 32 to 52 s each on one H100.", "HSE06 in our DFT code: both charges' relaxations, the points of both curves, and the searches for lower electronic states (170 atoms): 296 s on one H100.", "HSE06 relaxation of the perfect supercell, and band edges in the primitive cell, in our DFT code (170 atoms): 19 s on one H200.", "HSE06 electron–phonon couplings with the band edges in our DFT code (170 atoms): 235 s on one H100.", "DD-r²SCAN in our DFT code: both charges' relaxations, the points of both curves, and the searches for lower electronic states (170 atoms): 515 s on one H100.", "DD-r²SCAN relaxation of the perfect supercell, and band edges in the primitive cell, in our DFT code (170 atoms): 17 s on one H200.", "HISS in our DFT code: both charges' relaxations, the points of both curves, and the searches for lower electronic states (170 atoms): 383 s on one H100.", "HISS relaxation of the perfect supercell, and band edges in the primitive cell, in our DFT code (170 atoms): 51 s on one H200.", "r²SCAN in our DFT code: both charges' relaxations, the points of both curves, and the searches for lower electronic states (170 atoms): 1,110 s on 32 vCPUs (Intel Xeon 6975P-C).", "r²SCAN relaxation of the perfect supercell, and band edges in the primitive cell, in our DFT code (170 atoms): 20 s on 32 vCPUs (AMD EPYC)."]}